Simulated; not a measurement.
{"material": "amorphous Si₈₄Zn₁₆ oxide", "family": "silicate glasses and oxynitrides", "design": {"base": "Si", "second": "Zn", "second_percent": 16, "third": null, "third_percent": 0, "fourth": null, "fourth_percent": 0, "nitrogen": 0}, "nominal_atomic_percent": {"O": 64.79, "Si": 29.58, "Zn": 5.63}, "method": "One cell of this glass, which learned potentials quenched from the melt and DFT then relaxed. One cell's values scatter about the glass's. Springs kept the hot anions from pairing. So fast a quench leaves more disorder than a real glass has, and the composition may really crystallise or unmix. VASP then calculated the cells in r²SCAN+rVV10 at one k-point, without spin. A cell counts as relaxed if no force is over 0.15 eV/Å. A learned potential proposes how the ions follow a strain or a field, and directions in which it slides are pinned. That can leave one cell's modulus a fifth too high. The moduli are Voigt's averages, an upper bound. Neighbours are counted within 1.32 times the cation's usual distance to its three nearest anions, and their means are over the cations. The mean bond length averages each kind of bond's median. The formation energy is from the elements' crystals and molecules, whose runs had their own cutoff and k-meshes, with no correction. The electrons' responses are plain r²SCAN's. The spectrum is of independent electrons on a finer mesh, with the empty bands raised by HSE06's shift. Tauc's line is fitted where α is 30,000 to 200,000 per cm, and no gap is given where it ends well below the cells' lowest transitions. The index is at 633 nm, from ε∞ in a finite field, with that spectrum's dispersion.", "check_against_measurements": {"summary": "Against measurements on dense films and bulk glasses of oxides and oxynitrides, this method's mean error, and its root-mean-square error in a change, were: density 1% low and 5% (45 cases); Young's modulus 18% low and 21% (29 cases); index 1% high and 3% (34 cases); dielectric constant κ 3% low and 37% (76 cases); Tauc gap 13% low and 23% (31 cases, and 1 with no value). Over amorphous materials of all sorts, they were 1% high and 2% for 50 bond lengths, and 1% high and 13% for 53 coordination numbers. No formation energy or thermal conductivity was compared.", "properties": {"density": {"bar": "met", "least_change_taken_as_resolved": "12%"}, "Young's modulus": {"bar": "missed, with an error in a change of 21% (23% among films), against a bar of 11% and 64% for predicting no change", "least_change_taken_as_resolved": "26%"}, "refractive index": {"bar": "missed, with an error in a change of 4.1% among films, against a bar of 3.5% and 19% for predicting no change", "least_change_taken_as_resolved": "7%"}, "dielectric constant κ": {"bar": "missed, with an error in a change of 37% (45% among films), against a bar of 15% and 90% for predicting no change", "least_change_taken_as_resolved": "57%"}, "Tauc gap": {"bar": "missed, with an error in a change of 23%, against a bar of 9% and 39% for predicting no change", "least_change_taken_as_resolved": "26%"}, "mean bond length": {"bar": "missed, with an error in a change of 2.7% among films, against a bar of 2% and 22% for predicting no change", "least_change_taken_as_resolved": "4%"}, "mean coordination number": {"bar": "missed, with an error in a change of 13% (15% among films), against a bar of 10% and 69% for predicting no change", "least_change_taken_as_resolved": "17%"}}}, "atoms_in_the_cell": {"O": 64, "Si": 29, "Zn": 6}, "density_g_per_cm3": 2.539, "youngs_modulus_gpa": 63.446, "mean_coordination": 3.943, "mean_bond_length_angstrom": 1.675, "formation_energy_ev_per_atom": -2.778, "static_dielectric_constant": 4.651, "refractive_index": 1.504, "tauc_gap_ev": 5.21, "bulk_modulus_gpa": 38.551, "shear_modulus_gpa": 25.882, "electronic_dielectric_constant": 2.235, "hse06_gap_between_levels_at_gamma_ev": 5.186, "failures": [], "structure_from_the_learned_potential": {"cubic_cell_side_angstrom": 11.387, "positions_angstrom": {"O": [[11.386, 1.368, 7.02], [4.619, 4.743, 2.697], [8.397, 8.814, 10.229], [2.15, 8.558, 3.434], [2.489, 2.666, 4.942], [1.849, 9.75, 6.389], [10.205, 7.251, 8.767], [1.186, 3.212, 8.525], [6.669, 4.397, 4.314], [9.1, 10.352, 3.237], [6.636, 3.16, 1.969], [4.856, 2.431, 3.798], [11.198, 4.464, 3.46], [11.282, 7.009, 3.333], [9.477, 3.607, 8.513], [2.133, 0.768, 8.392], [7.614, 6.245, 6.055], [4.406, 9.106, 10.981], [9.739, 5.876, 1.557], [8.546, 3.336, 0.138], [3.457, 6.935, 1.828], [2.828, 9.065, 8.785], [4.503, 2.012, 8.008], [2.395, 5.158, 9.706], [4.907, 4.361, 9.139], [4.363, 9.862, 4.835], [0.369, 8.913, 1.512], [6.759, 11.37, 3.353], [4.329, 9.372, 2.206], [4.071, 10.819, 7.298], [8.274, 1.033, 1.52], [9.855, 10.986, 5.69], [8.186, 6.177, 9.887], [9.302, 11.198, 10.723], [10.244, 10.767, 8.278], [7.697, 9.983, 1.114], [1.884, 2.961, 11.075], [4.085, 8.183, 6.722], [2.404, 10.415, 0.705], [4.951, 0.073, 0.757], [4.196, 0.157, 9.787], [5.82, 2.086, 10.309], [4.536, 7.445, 4.142], [9.039, 5.671, 4.092], [7.904, 8.084, 7.814], [1.998, 8.09, 10.959], [8.772, 1.426, 7.267], [9.131, 3.149, 2.7], [6.769, 10.998, 10.256], [4.172, 6.926, 9.646], [11.207, 4.477, 10.338], [8.53, 3.807, 6.046], [10.908, 1.829, 4.071], [2.119, 4.745, 1.571], [6.905, 3.081, 8.054], [4.324, 5.091, 0.156], [2.748, 2.363, 2.188], [9.033, 8.534, 5.338], [0.172, 2.746, 1.603], [11.202, 1.267, 9.683], [3.179, 0.399, 3.704], [0.309, 10.115, 10.505], [6.498, 8.54, 5.624], [11.28, 9.463, 4.13]], "Si": [[1.315, 4.013, 9.96], [3.748, 0.614, 8.316], [9.984, 0.399, 7.033], [0.836, 1.666, 8.421], [7.918, 11.04, 2.356], [0.539, 8.436, 3.06], [5.55, 2.901, 8.896], [5.5, 0.521, 10.655], [3.647, 8.064, 2.944], [8.402, 3.014, 7.451], [4.004, 10.121, 0.787], [10.278, 5.757, 3.039], [9.753, 9.8, 4.599], [8.68, 7.591, 9.176], [3.628, 5.35, 1.59], [10.71, 2.983, 3.005], [3.155, 9.43, 7.248], [10.613, 11.07, 9.829], [1.704, 3.189, 1.299], [8.011, 10.199, 10.936], [3.362, 8.258, 10.059], [1.234, 9.367, 0.223], [3.265, 2.023, 3.703], [7.967, 5.004, 5.08], [4.927, 8.472, 5.37], [8.117, 2.64, 1.56], [7.824, 7.848, 6.216], [3.981, 5.367, 9.992], [5.727, 3.68, 3.212]], "Zn": [[10.081, 5.41, 8.929], [8.737, 5.416, 0.121], [5.015, 11.131, 3.595], [2.421, 10.397, 4.761], [9.954, 2.901, 10.328], [0.823, 2.067, 5.313]]}}, "structure_relaxed_by_dft": {"cubic_cell_side_angstrom": 11.342, "positions_angstrom": {"O": [[11.325, 1.375, 6.98], [4.564, 4.711, 2.69], [8.4, 8.813, 10.171], [2.15, 8.516, 3.434], [2.464, 2.718, 4.909], [1.776, 9.716, 6.394], [10.209, 7.254, 8.718], [1.18, 3.228, 8.451], [6.62, 4.372, 4.308], [9.078, 10.319, 3.206], [6.598, 3.173, 1.951], [4.829, 2.391, 3.769], [11.168, 4.37, 3.476], [11.273, 6.933, 3.359], [9.472, 3.606, 8.467], [2.126, 0.782, 8.335], [7.588, 6.211, 6.025], [4.41, 9.102, 10.956], [9.768, 5.789, 1.548], [8.511, 3.323, 0.131], [3.45, 6.918, 1.814], [2.801, 9.069, 8.784], [4.496, 2.014, 7.954], [2.394, 5.175, 9.628], [4.896, 4.378, 9.07], [4.284, 9.787, 4.831], [0.356, 8.849, 1.524], [6.708, 11.269, 3.368], [4.343, 9.342, 2.223], [4.047, 10.768, 7.258], [8.169, 1.013, 1.498], [9.798, 10.942, 5.666], [8.184, 6.169, 9.85], [9.273, 11.187, 10.703], [10.221, 10.716, 8.26], [7.65, 9.916, 1.108], [1.914, 2.949, 10.983], [4.012, 8.126, 6.722], [2.398, 10.372, 0.752], [4.929, 0.115, 0.774], [4.174, 0.176, 9.75], [5.786, 2.119, 10.27], [4.525, 7.382, 4.144], [9.011, 5.614, 4.061], [7.889, 8.061, 7.78], [2.009, 8.05, 10.944], [8.728, 1.407, 7.266], [9.093, 3.076, 2.697], [6.744, 10.987, 10.218], [4.19, 6.936, 9.61], [11.181, 4.476, 10.293], [8.518, 3.763, 5.999], [10.944, 1.713, 3.971], [2.083, 4.73, 1.542], [6.894, 3.095, 8.018], [4.297, 5.073, 0.14], [2.721, 2.34, 2.159], [8.984, 8.49, 5.291], [0.151, 2.73, 1.523], [11.167, 1.281, 9.646], [3.115, 0.399, 3.726], [0.32, 10.087, 10.494], [6.444, 8.507, 5.636], [11.246, 9.414, 4.127]], "Si": [[1.329, 4.018, 9.887], [3.739, 0.619, 8.271], [9.942, 0.386, 7.015], [0.831, 1.677, 8.372], [7.86, 10.976, 2.349], [0.545, 8.371, 3.067], [5.533, 2.915, 8.845], [5.473, 0.554, 10.623], [3.654, 8.032, 2.947], [8.387, 3.003, 7.423], [4.005, 10.104, 0.818], [10.275, 5.681, 3.042], [9.712, 9.76, 4.572], [8.679, 7.579, 9.135], [3.596, 5.333, 1.572], [10.679, 2.904, 2.956], [3.097, 9.396, 7.233], [10.585, 11.039, 9.811], [1.694, 3.167, 1.251], [7.982, 10.179, 10.892], [3.364, 8.253, 10.037], [1.235, 9.324, 0.252], [3.223, 2.023, 3.686], [7.936, 4.965, 5.054], [4.875, 8.41, 5.381], [8.066, 2.623, 1.541], [7.787, 7.815, 6.19], [3.977, 5.375, 9.929], [5.683, 3.659, 3.2]], "Zn": [[10.099, 5.406, 8.867], [8.725, 5.409, 0.12], [4.962, 11.104, 3.655], [2.323, 10.339, 4.739], [9.928, 2.897, 10.295], [0.8, 2.107, 5.295]]}}, "run_times": ["melt and quench on the learned potential PET-MAD-S 1.6 (with VASP's single points, to correct its pressure), 4 runs (100 to 102 atoms): 5,287 to 7,011 s each on 4 vCPUs (AMD EPYC).", "r²SCAN+rVV10 relaxation in VASP, 6 runs (99 to 102 atoms): 599 to 2,643 s each on 16 vCPUs (AMD EPYC, Intel Xeon).", "r²SCAN response to a field in VASP, 4 runs (99 to 102 atoms): 860 to 1,718 s each on 16 vCPUs (AMD EPYC, Intel Xeon).", "r²SCAN response to a field in VASP (again, by damped steps, as the Born charges had missed their sum rule), 2 runs (100 to 102 atoms): 1,259 to 1,748 s each on 16 vCPUs (Intel Xeon).", "r²SCAN+rVV10 force constants in VASP, 4 runs (99 to 102 atoms): 790 to 2,014 s each on 16 vCPUs (AMD EPYC, Intel Xeon).", "r²SCAN+rVV10 elastic constants in VASP, 6 runs (99 to 102 atoms): 1,407 to 2,303 s each on 16 vCPUs (AMD EPYC, Intel Xeon).", "HSE06 levels in VASP, 4 runs (99 to 102 atoms): 138 to 295 s each on 16 vCPUs (AMD EPYC, Intel Xeon).", "r²SCAN optical spectrum in VASP, 4 runs (99 to 102 atoms): 391 to 714 s each on 16 vCPUs (AMD EPYC, Intel Xeon).", "melt and quench on the learned potential PET-MAD-S 1.6, 2 runs (99 atoms): 6,612 to 10,519 s each on 4 vCPUs (AMD EPYC)."]}